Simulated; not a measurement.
{"formula": "GdSi", "space_group": "Pnma", "property": "magnetic ground state among collinear orders", "method": {"name": "r²SCAN", "program": "dft", "known_error": "On compounds whose moments are Gd's in our tests, it told rightly whether a magnet has a net moment or is an antiferromagnet in 74 of 88, and gave a net moment to 14 of the 68 antiferromagnets. Its competing phases and elements may have used one too. Put on one zero, their energies agreed within 0.13 meV per atom in nine of ten, but about one magnetic run in fifty ended in another state."}, "notes": ["The moments are spins alone, and a site's is that within a sphere whose radius is about 0.4 of its atom's shortest bond.", "A real form can lie above another if it is made at high pressure or temperature. DFT can also misrank two forms, as r²SCAN puts rutile above anatase, and hcp Co above bcc.", "r²SCAN can choose the wrong magnetic order in a metal."], "caution": "Some of these results are doubtful; see the notes after them.", "values": {"magnetic_order": "antiferromagnetic", "kind_of_order_is_decided_in_this_method": false, "net_moment_μB_per_formula_unit": 0.0, "site_moments_μB": {"Gd": [7.18, -7.18]}, "list_of_orders": [{"order": "parallel spins", "energy_meV_per_magnetic_atom": 0}, {"order": "spins opposed in half of the Gd–Gd pairs at 3.65 Å, none at 3.70 Å and half at 4.27 Å", "energy_meV_per_magnetic_atom": 4.6}, {"order": "the ground state's order (spins opposed in half of the Gd–Gd pairs at 3.65 Å, half at 3.70 Å and all at 4.27 Å)", "energy_meV_per_magnetic_atom": 5.7}, {"order": "spins opposed in half of the Gd–Gd pairs at 3.65 Å, half at 3.70 Å and none at 4.27 Å", "energy_meV_per_magnetic_atom": 8.8}, {"order": "spins opposed in all of the Gd–Gd pairs at 3.65 Å, none at 3.70 Å and all at 4.27 Å", "energy_meV_per_magnetic_atom": 35}]}, "measured": ["The measured magnetic order is antiferromagnetic, by magnetisation measurements, on a single crystal, at low temperature (Li et al., arXiv:1502.00774, 2015).", "A real order can be non-collinear, or repeat over a longer distance than any of the few arrangements that are calculated.", "Measured: saturation moment per atom 3.65 μB (single crystal, in a saturating field, 4.2 K, pulsed-field magnetization up to 40 T)."], "structure": {"cell": {"a": 8.016, "b": 3.869, "c": 5.76}, "sites": [["Gd", "4c", 0.1788, 0.25, 0.1143], ["Si", "4c", 0.037, 0.25, 0.6248]], "relaxed_in": "r²SCAN", "starting_structure": "a measured one from the Crystallography Open Database"}, "ground_state": {"method": "r²SCAN", "program": "dft", "energy_above_hull_meV_per_atom": 13}, "notes_on_the_results": {"notes": ["By their coarse meshes of k-points, the list's energies can be several meV off.", "The crystal lies 13 meV per atom above another structure of this formula, one built by analogy with a form of YSi, in space group Cmcm.", "The magnetic order is undecided, since the lowest states are too close to rank with confidence. One of them has a net moment of 7.6 μB per formula unit, and the values are for another. Spins are opposed in half of the Gd–Gd pairs at 3.65 Å and in half at 3.70 Å.", "This is the lowest state found from 13 collinear starts. The list's distances and energies, per Gd, are from rougher runs with fewer k-points, on the structure relaxed from parallel spins. With the two compared states relaxed and with the full k-points, this state lies 1.0 meV per Gd below parallel spins. The list leaves out further states, from +11.1 up."]}}